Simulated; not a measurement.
{"formula": "Rh5Te8", "space_group": "P-3m1", "property": "relaxed structure and formation energy", "method": {"name": "r²SCAN", "program": "dft", "known_error": "On compounds other than oxides and halides in our tests, it missed measured formation enthalpies by 0.06 eV per atom and volumes by 1.6% on average. Its competing phases and elements may have used any of our builds. Put on one zero, their energies agreed within 0.13 meV per atom in nine of ten, but about one magnetic run in fifty ended in another state."}, "notes": ["A learned potential took the relaxation's first steps, and DFT finished it. No distortion of lower symmetry was looked for, except any that an order of spins or orbitals brings, so the crystal may be unstable against one.", "The values with spin–orbit coupling rest on a further run, with no atom moved. All the others leave it out.", "The hull is built from a list of measured and predicted phases of these elements, in the same method. Most of those were relaxed by a learned potential and then loosely by DFT, which in a few left the potential's cell as it was.", "In our tests the cohesive energies of 22 transition metals missed by 0.4 eV per atom on average, and a compound carries its elements' errors in proportion.", "The states at the Fermi level are averaged over about 0.1 eV.", "A label such as Rh1 counts that element's sites, in the structure's order.", "The formation energy is relative to fcc Rh and trigonal Te.", "Our list of phases has no other structure of this formula, so none was compared."], "values": {"formation_energy_eV_per_atom": -0.426, "energy_above_hull_meV_per_atom": 22, "cohesive_energy_eV_per_atom": 3.92, "band_gap_eV": 0.0, "states_at_fermi_level_per_eV_per_atom": 0.7, "unenhanced_sommerfeld_coefficient_mJ_per_K2_per_mol_of_atoms": 1.65, "density_g_per_cm3": 8.31, "volume_Å3_per_atom": 23.59, "magnetic_order": "none", "formation_energy_with_spin_orbit_eV_per_atom": -0.42, "band_gap_with_spin_orbit_eV": 0.0, "states_at_fermi_level_with_spin_orbit_per_eV_per_atom": 0.67, "dimensions_of_bonding": 3, "is_polar": false, "nearest_neighbours_Å": {"Rh–Te": 2.65}, "neighbours": {"Rh1": "6 Te at 2.70 Å and 2 Rh at 2.80 Å [RhTe₆ octahedron, angles 83 to 97°]", "Rh2": "6 Te at 2.74 Å and 2 Rh at 2.80 Å [RhTe₆ octahedron, angles 85 to 95°]", "Rh3": "6 Te (4 at 2.65 and 2 at 2.67 Å) [RhTe₆ octahedron, angles 83 to 97°]", "Te1": "3 Rh at 2.67 Å", "Te2": "4 Rh (2 at 2.65, 1 at 2.70 and 1 at 2.74 Å)"}, "lowest_mixture_of_other_formulas": [{"formula": "Rh3Te4", "space_group": "C2/m", "share_of_atoms": 0.538, "formation_energy_eV_per_atom": -0.429, "structure_is_from": "the Materials Project"}, {"formula": "RhTe2", "space_group": "C2/m", "share_of_atoms": 0.462, "formation_energy_eV_per_atom": -0.469, "structure_is_by_analogy": true}], "energy_above_that_mixture_meV_per_atom": 22}, "structure": {"cell": {"a": 7.951, "c": 5.6}, "sites": [["Rh", "1a", 0, 0, 0], ["Rh", "1b", 0, 0, 0.5], ["Rh", "3e", 0.5, 0, 0], ["Te", "2d", "1/3", "2/3", 0.2441], ["Te", "6i", 0.169, 0.831, 0.7569]], "relaxed_in": "r²SCAN", "before_relaxation": {"source": "a calculated one, made by putting other elements into a structure from the Materials Project or the Crystallography Open Database and relaxing it with the learned potential PET-OMat", "space_group": "P-3m1", "cell": {"a": 8.016, "c": 5.604}, "sites": [["Rh", "1a", 0, 0, 0], ["Rh", "1b", 0, 0, 0.5], ["Rh", "3e", 0.5, 0, 0], ["Te", "2d", "1/3", "2/3", 0.2427], ["Te", "6i", 0.168, 0.832, 0.7592]]}}, "notes_on_the_results": {"notes": ["Through its 6 Te, Rh1 shares faces with 2 Rh, and edges with 6 Rh. Through its 6 Te, Rh2 shares faces with 2 Rh, and corners with 12 Rh (Rh–Te–Rh 129°). Through its 6 Te, Rh3 shares edges with 6 Rh, and corners with 4 Rh (Rh–Te–Rh 129°).", "The RhTe₂ in the mixture lies 37 meV per atom below a measured form, which is in space group Pa-3 (COD 4124648).", "Weak moments appear on a coarse mesh of k-points, but not on the finest."]}, "run_times": {"relaxation_and_ground_state": ["The learned potential PET-MAD, first guess at the structure, which DFT may not use (13 atoms): 9 s on 4 vCPUs (AMD EPYC).", "r²SCAN single point, 5 runs (13 atoms): from 13 s (144 k-points, light settings) to 66 s (144 k-points, spin-polarised, light settings) on 4 vCPUs (AMD EPYC), summing to 2.6 min.", "r²SCAN single point, 6 runs: from 11 s (13 atoms, 432 k-points) to 49 s (26 atoms, 72 k-points, spin-polarised, light settings) on 16 vCPUs (AMD EPYC), summing to 3.2 min.", "r²SCAN relaxation, 2 runs (13 atoms, 175 k-points, spin-polarised, 5 steps): 24 to 26 s each on 16 vCPUs (AMD EPYC).", "r²SCAN single point with band energies (13 atoms, 175 k-points, bands at 118 k-points): 18 s on 16 vCPUs (AMD EPYC).", "r²SCAN single point with density of states (13 atoms, 80 k-points, 640-point k-mesh for the density of states): 14 s on 16 vCPUs (AMD EPYC).", "r²SCAN+SOC single point with density of states (13 atoms, 80 k-points, 640-point k-mesh for the density of states): 29 s on 16 vCPUs (AMD EPYC).", "Together these used 92 vCPU-minutes."]}}